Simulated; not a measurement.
{"formula": "Ba(XeF2)5(AsF6)2", "space_group": "Fmmm", "property": "lattice thermal conductivity", "of": {"temperature_K": 600}, "method": {"name": "the phonons' Boltzmann equation by relaxation times, with three-phonon and isotope scattering, and wave-like tunnelling between branches, on forces from r²SCAN", "program": "The DFT code and phono3py 4.13, with our own scripts for the force constants", "known_error": "In our tests near 300 K, some in PBEsol, crystals that were too anharmonic for this method or had imaginary modes came out at 0.3 to 4 times the measured value."}, "notes": ["An element's sites are numbered in the order in which the structure lists them.", "Wavevectors q are in the reciprocal axes of the conventional cell.", "The values leave out spin–orbit coupling.", "The remaining notes are on the crystal's structure and ground state.", "The gap of a halide in r²SCAN is typically 25 to 35% too narrow, by our tests."], "caution": "Some of these results are doubtful; see the notes after them.", "values": {"conductivity_W_per_m_K": null}, "structure": {"cell": {"a": 11.845, "b": 13.784, "c": 13.551}, "sites": [["Ba", "4a", 0, 0, 0], ["As", "8d", 0.25, 0, 0.25], ["Xe", "4b", 0, 0, 0.5], ["Xe", "8c", 0, 0.25, 0.25], ["Xe", "8e", 0.25, 0.25, 0], ["F", "8h", 0, 0.3543, 0], ["F", "16m", 0, 0.1772, 0.1209], ["F", "16n", 0.1295, 0, 0.1749], ["F", "16o", 0.189, 0.1139, 0], ["F", "32p", 0.1889, 0.0892, 0.3228]], "relaxed_in": "r²SCAN", "starting_structure": "a measured one from the Crystallography Open Database"}, "ground_state": {"method": "r²SCAN", "program": "dft", "energy_above_hull_meV_per_atom": 0, "magnetic_order": "none"}, "notes_on_the_results": {"notes": ["The conductivity isn't settled, since the fitted force constants give imaginary phonons, among them one of 27i cm⁻¹ at q = (1/3, 0, 1) (in the Brillouin zone of Fmmm), with 82% of its kinetic energy on F (49% on F1 and 27% on F5) and 12% on Xe (12% on Xe2), so the crystal may be unstable at 0 K in this method, though the error from the fit or the k-points can be as large in a soft mode.", "With the imaginary modes simply left out, phono3py gives 2.7 W/(m K) at 600 K, as a mean over directions, with principal values from 1.6 to 3.8. That is by relaxation times and tunnelling, and without four-phonon scattering. It may be far off, and counts as no value. In our test in DFT, five real crystals with modes of up to 110i cm⁻¹ came out at 0.3 to 1.9 times their measured conductivities.", "Its harmonic spectrum, by frozen waves, leaves it unsettled whether any mode is imaginary. The lowest came out at 9i cm⁻¹ at the zone-boundary point q = (1, 0, 0)."]}, "run_times": {"this_property": ["Drawing of randomly displaced supercells: 3 s on 4 vCPUs (AMD EPYC).", "r²SCAN single point, 52 runs: from 8 s (150 atoms, 1 k-point) to 41 s (150 atoms, 4 k-points) on 16 vCPUs (AMD EPYC), summing to 17 min.", "r²SCAN DFPT permittivity and Born charges with their ground state (30 atoms, 16 k-points, further k-points of its own for the field's response): 38 s on 16 vCPUs (AMD EPYC).", "phono3py, harmonic phonons, after a fit of force constants to given forces (30 atoms, 180 q-points): 2.0 min on 16 vCPUs (AMD EPYC).", "phono3py, phonon Boltzmann transport by relaxation times with three-phonon scattering, after a fit of force constants to given forces (30 atoms, 180 q-points): 4.8 min on 16 vCPUs (AMD EPYC).", "Together these used 6.5 vCPU-hours."]}}